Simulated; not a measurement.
{"formula": "BaAs2Te4", "space_group": "Fdd2", "property": "spin–orbit splittings at the band edges", "method": {"name": "r²SCAN with spin–orbit coupling", "program": "dft", "known_error": "In our tests on 11 semiconductors with no atom heavier than tellurium, r²SCAN's split-off energies were typically 5% under the measured ones (in Carrier and Wei, arXiv:cond-mat/0403409), while its gaps are usually too narrow, and its spin splittings have had only one test against measurement (Sakano et al., arXiv:1205.3005)."}, "notes": ["The bands, and so the gap, were made self-consistent with spin–orbit coupling, with no atom moved.", "Coordinates of k are in the reciprocal axes of the conventional cell."], "caution": "The crystal's structure or ground state is in some doubt; see the notes after the results.", "structure": {"cell": {"a": 12.512, "b": 23.564, "c": 6.306}, "sites": [["Ba", "8a", 0, 0, 0], ["As", "16b", 0.1534, 0.0809, 0.592], ["Te", "16b", 0.0917, 0.1272, 0.2281], ["Te", "16b", 0.0878, 0.2235, 0.7593]], "relaxed_in": "r²SCAN+rVV10", "starting_structure": "a calculated one from the Alexandria database"}, "values": {"r²SCAN_gap_without_the_coupling_eV": 0.51, "r²SCAN_gap_with_the_coupling_eV": 0.5, "valence_top_at": "near k = (0.25, 0, 0)", "conduction_bottom_at": "near k = (0.5, 0.46, 0.49)", "valence_spin_splitting_meV": 200, "valence_spin_splitting_coefficient_α_eV_Å": 0.99, "conduction_spin_splitting_meV": 7, "conduction_spin_splitting_coefficient_α_eV_Å": 0.25}, "ground_state": {"method": "r²SCAN+rVV10", "program": "dft", "energy_above_hull_meV_per_atom": 87, "magnetic_order": "none"}, "notes_on_the_results": {"notes": ["Without the coupling, neither edge is a threefold level that lies clear of the other bands, so no split-off energy is given.", "Spins at the valence edge: the band's two branches lie 201 meV apart. The edge lies 0.126 Å⁻¹ from Γ, where time reversal makes them meet, and 64 meV higher than the band there. Near Γ they part by 2αk, with a linear coefficient α of 0.99 eV Å along [1 0 0] and next to nothing across it. The spins keep mostly to one axis, along [0 1 0]. Their component along it makes up 100% of their squared length, with each direction of k weighted by its splitting squared. Rashba's pattern makes up 48% of the spins' squared length, with the same weights.", "Spins at the conduction edge: the band's two branches lie 6.7 meV apart. The edge lies 0.018 Å⁻¹ from the zone-boundary point k = (0.5, 0.5, 0.5), where time reversal makes them meet, and 1.9 meV lower than the band there. Near that point they part by 2αk, with a linear coefficient α of 0.25 eV Å roughly along [0 0 1], 0.15 roughly along [3 −1 −2], and next to nothing at right angles to both. The spins turn the opposite way to k as k goes round the point, in Dresselhaus's pattern. Their component along any one axis makes up at most 75% of their squared length, with each direction of k weighted by its splitting squared. The points that are equivalent to it, or nearly, have other axes, and over them all the share is 44%. Rashba's pattern makes up 14% of the spins' squared length, with the same weights.", "The remaining notes are on the crystal's structure and ground state.", "The crystal's relaxation moved far from the starting structure.", "In r²SCAN+rVV10, a gap as narrow as this crystal's is often half the real one, or less."]}, "run_times": {"this_property": ["r²SCAN single point, 2 runs (14 atoms): 17 s (20 k-points) and 35 s (96 k-points) on 4 vCPUs (Intel Xeon).", "r²SCAN single point with band energies, 2 runs (14 atoms, 48 k-points): 27 s (bands at 66 k-points) and 31 s (bands at 75 k-points) on 16 vCPUs (Intel Xeon).", "r²SCAN+SOC single point with band energies (14 atoms, 48 k-points, with a search for the band edges over many further k-points): 2.9 min on 16 vCPUs (Intel Xeon).", "Together these used 65 vCPU-minutes."]}}